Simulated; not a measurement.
{"property": "binding energies and charge levels of a defect pair", "host": "α-quartz SiO₂", "formula": "SiO2", "space_group": "P3_221", "defect": "Al on a site of Si next to an interstitial F", "symbol": "Al_Si–F_i", "method": "The defects' values and the gaps are calculated by DFT, and not measured. The main ones are the hybrid HSE06's, with PBE0's and r²SCAN's beside them where those were obtained. The program is the DFT code, a plane-wave PAW code, at 420 eV, with one mean-value k-point in each supercell. In every functional the cell is held at r²SCAN's lattice, and the host's sites and the distances between them are r²SCAN's. At each charge r²SCAN relaxed many starts in the small cell (sites, bonds made or broken, spins and random moves), and the best of those in the main cell. HSE06 then relaxed the best few at the charges that might be stable, with further starts where a carrier might settle on one atom. PBE0, whose gap is wider, relaxed HSE06's lowest states again. Charged cells have Kumagai and Oba's correction (Phys. Rev. B 89, 195205), by our own code, with the static permittivity. Band edges are the perfect crystal's in the same functional, a hybrid's from a coarse mesh plus r²SCAN's change to a fine one, and they aren't shifted to the measured gap. As a check of the size, r²SCAN's lowest structures were relaxed again in the large cell. There is no spin–orbit coupling, dispersion term or vibrational energy. Each run's spin is collinear and fixed. Open shells with no net spin were tried only on dangling bonds in a covalent crystal, or where some moments had turned over by themselves. Holes on separate anions were mostly tried only with parallel spins, so their net spin is undecided.", "known_error": "Against 60 measured levels of pairs, most of them in Si and none a deep one in an oxide, this method's HSE06 missed by 0.09 eV on average and by at most 0.42, so close levels or spins may be in the wrong order, and 14 of the 60 came out metastable or at or beyond a band's edge. Against 18 measured binding energies HSE06 missed by 0.21 eV on average and by at most 0.74, nearly always binding too strongly. Other functionals' values weren't checked against measurements. Levels in wide-gap oxides and nitrides are probably less sure, since they move with the share of exact exchange. The large cell moved about 95% of r²SCAN's levels and bindings by 0.09 eV or less, though it tends to move a layered host's further. Searching 61 defects again, with three times the random moves, found a lower state in HSE06 for 5 of them, by 0.2 to 0.5 eV, and at 7 of 183 stable charges.", "definitions": "The two parts are nearest neighbours of their kinds of site, and an interstitial lies beside its partner or on an atom beside it. A binding energy is the separate parts' energy less the pair's, so it's positive where they attract. At a fixed charge the parts share it in the cheapest way that their counted states allow, which may leave a hole (h⁺) or an electron (e⁻) to the crystal. At a given Fermi level each has its own stable charge, and electrons come and go at that level. A neutral defect is the lowest of its neutral state and its charged ones with their carriers given to the crystal, at the band's edge or self-trapped. Each charge has the lowest sites, shape and spin that were found for it, so a level may join states on unlike sites. Levels are thermodynamic. Stable charges, structures and unlabelled values are HSE06's. A level at or just beyond an edge is of a localised state, and may lie inside the real gap, above all where HSE06's is too narrow. Another functional's values are for the same charges, from its own valence band, and may lie outside its own gap. They're left out where no such state was obtained in it, or its lowest isn't counted. A state isn't counted if a carrier has over 30% of its weight spread on the far half of the atoms, so shallow, hydrogen-like levels are missing, and such a donor or acceptor shows as charged across the gap. Nor is one in which the host breaks down at an extreme charge, by joining its anions with more holes than the parts bring or by further atoms leaving their sites, though most that have a milder charge's shape do count, as do most pairs with v_O at +2. Such states weren't searched in full. A state's energy is its cell's less the perfect cell's, with its electrons exchanged at the valence band's top and no reservoir for its atoms. Its nearest atoms are in Å from its middle. An atom's moment is the spin in its share of the cell, which can be a neighbour's dangling bond's. A small v is a vacancy.", "notes_with_values_in_HSE06_unless_they_name_another_method": ["Some of these results are doubtful; see the notes after them."], "band_gap_eV": {"HSE06": 7.78, "PBE0": 8.55, "r2SCAN": 6.6}, "binding_energies": {"at_fixed_charge": [{"reaction": "Al_Si(0) + F_i(+1) → Al_Si–F_i(+1)", "binding_eV": {"HSE06": 0.76, "PBE0": 0.75, "r2SCAN": 0.88, "r2SCAN_in_the_large_cell": 0.92}}, {"reaction": "Al_Si(0) + F_i(0) → Al_Si–F_i(0)", "binding_eV": {"HSE06": 1.54, "PBE0": 1.54, "r2SCAN": 0.95, "r2SCAN_in_the_large_cell": 0.97}}, {"reaction": "Al_Si(-1) + F_i(0) → Al_Si–F_i(-1)", "binding_eV": {"HSE06": 0.45, "PBE0": 0.45, "r2SCAN": 0.43, "r2SCAN_in_the_large_cell": 0.45}}, {"reaction": "Al_Si(-1) + F_i(-1) → Al_Si–F_i(-2)", "binding_eV": {"HSE06": -1.04, "PBE0": -1.04, "r2SCAN": -1.03, "r2SCAN_in_the_large_cell": -1.04}}], "by_fermi_level_in_HSE06": [{"fermi_level": "the valence band's top", "reaction": "Al_Si(+1) + F_i(+1) + e⁻ → Al_Si–F_i(+1)", "doubt": "Undecided, since in HSE06 it would move by +1.3 eV with the rearranged states that aren't counted.", "binding_eV": {"HSE06": 0.58}}, {"fermi_level": "mid-gap", "reaction": "Al_Si(-1) + F_i(-1) → Al_Si–F_i(-2)", "binding_eV": {"HSE06": -1.04}}, {"fermi_level": "the conduction band's bottom", "reaction": "Al_Si(-1) + F_i(-1) → Al_Si–F_i(-2)", "binding_eV": {"HSE06": -1.04}}], "between_neutral_defects_in_HSE06": {"binding_eV": {"HSE06": 1.54}, "with_their_carriers_in_the_crystal": []}}, "stable_charges_in_HSE06": [1, 0, -1, -2], "charge_transition_levels": [{"transition": "(+1/0)", "above_valence_band_eV": {"HSE06": 0.11, "PBE0": 0.48, "r2SCAN": -0.19, "r2SCAN_in_the_large_cell": -0.14}, "below_conduction_band_in_HSE06_eV": 7.68}, {"transition": "(0/-1)", "above_valence_band_eV": {"HSE06": 2.4, "PBE0": 2.8, "r2SCAN": 1.37, "r2SCAN_in_the_large_cell": 1.37}, "below_conduction_band_in_HSE06_eV": 5.38}, {"transition": "(-1/-2)", "above_valence_band_eV": {"HSE06": 3.54, "PBE0": 3.93, "r2SCAN": 2.76, "r2SCAN_in_the_large_cell": 2.79}, "below_conduction_band_in_HSE06_eV": 4.24}], "parts_alone": {"Al_Si": {"stable_charges_in_HSE06": [1, 0, -1], "charge_transition_levels": [{"transition": "(+1/0)", "above_valence_band_eV": {"HSE06": 0.18, "PBE0": 0.56, "r2SCAN": -0.19, "r2SCAN_in_the_large_cell": -0.17}, "below_conduction_band_in_HSE06_eV": 7.6}, {"transition": "(0/-1)", "above_valence_band_eV": {"HSE06": 1.32, "PBE0": 1.71, "r2SCAN": 0.85, "r2SCAN_in_the_large_cell": 0.85}, "below_conduction_band_in_HSE06_eV": 6.46}]}, "F_i": {"stable_charges_in_HSE06": [1, 0, -1], "charge_transition_levels": [{"transition": "(+1/0)", "above_valence_band_eV": {"HSE06": 0.88, "PBE0": 1.27, "r2SCAN": -0.11, "r2SCAN_in_the_large_cell": -0.09}, "below_conduction_band_in_HSE06_eV": 6.9}, {"transition": "(0/-1)", "above_valence_band_eV": {"HSE06": 2.05, "PBE0": 2.44, "r2SCAN": 1.3, "r2SCAN_in_the_large_cell": 1.3}, "below_conduction_band_in_HSE06_eV": 5.74}]}}, "states": [{"method": "HSE06", "charge": 2, "stable_for_fermi_levels_eV": null, "net_spin_μB": 2, "structure": "One Al lies on a 4-fold site of Si, with 4 O at 1.67 to 1.86 Å. One F lies between the sites, with 1 O at 1.40 Å. Those two atoms are 2.55 Å apart. Its largest moments, in μB, are 0.57 on O, 0.53 on O, 0.19 on O and 0.19 on O.", "energy_eV": {"HSE06": -703.234}, "of_which_Kumagai_Oba_correction_eV": 1.341}, {"method": "HSE06", "charge": 1, "stable_for_fermi_levels_eV": [0.0, 0.11], "net_spin_μB": 1, "structure": "One Al lies on a 4-fold site of Si, with 4 O at 1.66 to 1.86 Å. One F lies between the sites, with 1 O at 1.40 Å. Those two atoms are 2.59 Å apart. Its largest moments, in μB, are 0.54 on O and 0.28 on O.", "energy_eV": {"HSE06": -704.047}, "of_which_Kumagai_Oba_correction_eV": 0.392, "nearest_atoms": ["Al -0.98 -0.16 -0.83", "F 0.98 0.16 0.83", "O 0.21 -0.92 0.39", "O -1.86 -1.47 -1.35", "O 0.05 0.72 -1.84", "O -1.72 1.14 0.07"], "next_state_found": {"method": "HSE06", "higher_by_eV": {"HSE06": 0.03}, "net_spin_μB": 1, "structure": "One Al lies on a 4-fold site of Si, with 4 O at 1.66 to 1.87 Å. One F lies between the sites, with 1 O at 1.40 Å. Those two atoms are 2.62 Å apart. Its largest moments, in μB, are 0.69 on O."}}, {"method": "HSE06", "charge": 0, "stable_for_fermi_levels_eV": [0.11, 2.4], "net_spin_μB": 0, "structure": "One Al lies 0.32 Å from a 4-fold site of Si, with 4 O at 1.68 to 1.93 Å. One F lies between the sites, with 1 O at 1.40 Å. Those two atoms are 2.63 Å apart.", "energy_eV": {"HSE06": -703.94}, "of_which_Kumagai_Oba_correction_eV": 0, "nearest_atoms": ["Al -1.00 -0.10 -0.85", "F 1.00 0.10 0.85", "O 0.24 -0.97 0.36", "O -1.76 1.04 0.11", "O -1.85 -1.49 -1.29", "O 0.13 0.48 -1.98"], "next_state_found": {"method": "HSE06", "higher_by_eV": {"HSE06": 0.06}, "net_spin_μB": 0, "structure": "One Al lies on a 4-fold site of Si, with 4 O at 1.68 to 1.92 Å. One F lies between the sites, with 1 O at 1.40 Å. Those two atoms are 2.67 Å apart."}}, {"method": "HSE06", "charge": -1, "stable_for_fermi_levels_eV": [2.4, 3.54], "net_spin_μB": 1, "structure": "One Al lies on a 4-fold site of Si, with 4 O at 1.71 to 1.84 Å. One F lies between the sites, with 1 Si at 1.75 Å and 1 O at 1.99 Å. Those two atoms are 2.64 Å apart. Its largest moments, in μB, are 0.73 on O and 0.24 on F.", "energy_eV": {"HSE06": -701.535}, "of_which_Kumagai_Oba_correction_eV": 0.307, "nearest_atoms": ["Al -1.17 0.59 -0.18", "F 1.17 -0.59 0.18", "O -2.04 -0.76 -0.76", "O -2.13 1.82 0.51", "O -0.11 1.18 -1.39", "Si 0.57 -1.44 1.58", "O -0.34 -0.02 1.34"], "next_state_found": {"method": "HSE06", "higher_by_eV": {"HSE06": 0.04}, "net_spin_μB": 1, "structure": "One Al lies 0.51 Å from a 4-fold site of Si, with 3 O at 1.70 to 1.72 Å and 1 F at 1.75 Å. One F lies between the sites, with 1 Al at 1.75 Å, 1 Si at 1.91 Å and 3 O at 2.17 to 2.48 Å. Those two atoms are 1.75 Å apart. Its largest moments, in μB, are 0.89 on O."}}, {"method": "HSE06", "charge": -2, "stable_for_fermi_levels_eV": [3.54, 7.78], "net_spin_μB": 0, "structure": "One Al lies on a 4-fold site of Si, with 4 O at 1.73 to 1.75 Å. One F lies between the sites, with 1 Si at 1.71 Å. Those two atoms are 2.74 Å apart.", "energy_eV": {"HSE06": -697.994}, "of_which_Kumagai_Oba_correction_eV": 1.337, "nearest_atoms": ["Al -1.20 0.66 -0.08", "F 1.20 -0.66 0.08", "Si 0.43 -1.22 1.49", "O -0.58 0.06 1.42", "O -2.17 -0.57 -0.81", "O -0.17 1.27 -1.35", "O -2.20 2.01 0.40"], "next_state_found": {"method": "HSE06", "higher_by_eV": {"HSE06": 0.03}, "net_spin_μB": 0, "structure": "One Al lies on a 4-fold site of Si, with 4 O at 1.76 to 1.79 Å and 1 F at 2.07 Å. One F lies between the sites, with 1 Si at 1.82 Å, 1 Al at 2.07 Å and 2 O at 2.27 to 2.32 Å. Those two atoms are 2.07 Å apart."}}], "search": {"charges_tried": [-4, -3, -2, -1, 0, 1, 2], "r2SCAN_relaxations_in_the_small_cell": 379, "r2SCAN_relaxations_in_the_main_cell": 48, "HSE06_relaxations": 42}, "host_crystal": {"lattice": "relaxed in r²SCAN", "primitive_cell_Å": ["4.9208 0.0000 0.0000", "-2.4604 4.2615 0.0000", "0.0000 0.0000 5.4165"], "atoms_Å": ["Si 2.3079 0.0000 3.6110", "Si -1.1539 1.9987 1.8055", "Si 1.3064 2.2628 0.0000", "O -1.0889 3.1153 2.9720", "O 0.3069 1.7608 1.1665", "O 0.7820 3.6469 4.7775", "O 3.2424 0.6146 2.4444", "O 1.3715 1.1462 4.2499", "O 2.7673 2.5007 0.6389"], "static_permittivity_in_r2SCAN_xx_yy_zz": [4.4, 4.4, 4.6], "supercells": {"small": {"atoms": 72, "nearest_image_Å": 10.1}, "main": {"atoms": 144, "nearest_image_Å": 13, "matrix": [[-2, 1, 0], [-2, -3, 0], [2, 1, 2]], "k_point": [0.23, -0.23, -0.25]}, "large": {"atoms": 288, "nearest_image_Å": 16.9}}}, "notes_on_the_results": {"notes_with_values_in_HSE06_unless_they_name_another_method": ["Al_Si–F_i(0) is metastable: in r²SCAN the same atoms are 0.80 eV lower as another defect, which isn't counted and wasn't itself searched. There: One Al lies on a 4-fold site of Si, with 4 O at 1.69 to 1.95 Å and 1 F at 1.97 Å. One F lies 0.33 Å from a 2-fold site of O, with 1 Si at 1.65 Å and 1 Al at 1.97 Å. One O lies 0.98 Å from a 2-fold site of O, with 1 O at 1.53 Å and 1 Al at 1.77 Å.", "In r²SCAN, at some Fermi levels, the atoms of Al_Si–F_i are lower as another defect of charge 0, which isn't counted. There: One Al lies on a 4-fold site of Si, with 4 O at 1.69 to 1.95 Å and 1 F at 1.97 Å. One F lies 0.33 Å from a 2-fold site of O, with 1 Si at 1.65 Å and 1 Al at 1.97 Å. One O lies 0.98 Å from a 2-fold site of O, with 1 O at 1.53 Å and 1 Al at 1.77 Å.", "Al_Si–F_i(+2) has a state in which atoms of the host have joined or left their sites to take the further holes, which isn't counted. It would lie under the less positive charges for a Fermi level below 0.82 eV.", "F_i(+1) is metastable: in r²SCAN the same atoms are 0.52 eV lower as another defect, which isn't counted and wasn't itself searched. There: One O lies between the sites, with 1 O at 1.52 Å and 1 Si at 1.65 Å. One F lies 0.48 Å from a 2-fold site of O, with 2 Si at 1.69 to 1.83 Å. Those two atoms are 2.38 Å apart.", "F_i(+1) is metastable: in HSE06 the same atoms are 0.21 eV lower as another defect, which isn't counted and wasn't itself searched. There: One O lies between the sites, with 1 O at 1.45 Å and 1 Si at 1.62 Å. One F lies 0.62 Å from a 2-fold site of O, with 2 Si at 1.72 Å. Those two atoms are 2.37 Å apart. Of the host's other atoms, these have drawn apart: Si–O from 1.61 to 2.31 Å.", "In r²SCAN, at some Fermi levels, the atoms of F_i are lower as another defect of charge +1, which isn't counted. There: One O lies between the sites, with 1 O at 1.52 Å and 1 Si at 1.65 Å. One F lies 0.48 Å from a 2-fold site of O, with 2 Si at 1.69 to 1.83 Å. Those two atoms are 2.38 Å apart."]}, "run_times": ["search of many r²SCAN relaxations, four at a time, in the small cell, 10 runs (72 to 73 atoms): 651 to 1,292 s each on 16 vCPUs (AMD EPYC).", "r²SCAN relaxation, in the main cell, 49 runs: 29 to 194 s each on 8 vCPUs (AMD EPYC, Intel Xeon).", "HSE06 band edges, in the primitive cell (9 atoms): 14 s on 32 vCPUs (AMD EPYC).", "r²SCAN band edges, in the primitive cell, 2 runs (9 atoms): 5 to 16 s each on 32 vCPUs (AMD EPYC).", "HSE06 relaxation, in the main cell, 43 runs: 5 to 25 s each on one H100.", "HSE06 relaxation, in the main cell, which ended unfinished: 30 s on one H100.", "r²SCAN relaxation, in the large cell: 27 s on 32 vCPUs (AMD EPYC).", "r²SCAN relaxation, in the large cell, 4 runs: 5 to 9 s each on one H100.", "PBE0 relaxation, in the main cell, 5 runs: 5 to 12 s each on one H100.", "PBE0 band edges, in the primitive cell (9 atoms): 12 s on 32 vCPUs (AMD EPYC)."]}